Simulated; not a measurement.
{"formula": "EuY3V4O16", "space_group": "C222", "property": "magnetic ground state among collinear orders", "method": {"name": "r²SCAN", "program": "dft", "known_error": "On compounds whose moments are Eu's in our tests, it told rightly whether a magnet has a net moment or is an antiferromagnet in 40 of 65, gave a net moment to 25 of the 51 antiferromagnets, and gave moments to all 6 that have no magnetic order. Its competing phases and elements may have used any of our builds. Put on one zero, their energies agreed within 0.13 meV per atom in nine of ten, but about one magnetic run in fifty ended in another state."}, "notes": ["The moments are spins alone, and a site's is that within a sphere whose radius is about 0.4 of its atom's shortest bond.", "r²SCAN puts Eu's filled 4f levels too high, which narrows the gap of a compound of divalent Eu or closes it, and its volume can be 5% too small. It also binds trivalent Eu too weakly, by about 0.6 eV for each Eu atom beyond its usual error, in our test against measurement.", "Beside the open 4f shell of trivalent Ce, Eu or Yb, the gap in r²SCAN usually opens at the 4f levels, and was 4 to 8 times too narrow in our tests on five oxides."], "caution": "Some of these results are doubtful; see the notes after them.", "values": {"magnetic_order": "ferromagnetic", "kind_of_order_is_decided_in_this_method": false, "net_moment_μB_per_formula_unit": 6.0, "magnetisation_T": 0.22, "site_moments_μB": {"Eu": 5.92}, "list_of_orders": [{"order": "spins opposed in half of the Eu–Eu pairs at 5.96 Å and none at 10.14 Å", "energy_meV_per_magnetic_atom": -0.1}, {"order": "spins opposed in half of the Eu–Eu pairs at 5.96 Å and all at 10.14 Å", "energy_meV_per_magnetic_atom": -0.1}, {"order": "parallel spins", "energy_meV_per_magnetic_atom": 0}, {"order": "spins opposed in none of the Eu–Eu pairs at 5.96 Å and all at 10.14 Å", "energy_meV_per_magnetic_atom": 0.0}, {"order": "spins opposed in all of the Eu–Eu pairs at 5.96 Å and all at 10.14 Å", "energy_meV_per_magnetic_atom": 0.1}]}, "structure": {"cell": {"a": 6.303, "b": 10.108, "c": 10.137}, "sites": [["Eu", "2a", 0, 0, 0], ["Y", "2c", 0.5, 0, 0.5], ["Y", "4k", 0.25, 0.25, 0.2516], ["V", "2b", 0, 0.5, 0], ["V", "2d", 0, 0, 0.5], ["V", "4k", 0.25, 0.25, 0.7468], ["O", "8l", 0.0752, 0.1593, 0.838], ["O", "8l", 0.0766, 0.3424, 0.656], ["O", "8l", 0.1707, 0.4069, 0.092], ["O", "8l", 0.1731, 0.0919, 0.4083]], "relaxed_in": "r²SCAN", "starting_structure": "a guess, made by putting other elements into another crystal's structure, and relaxing or resizing it with learned potentials"}, "ground_state": {"method": "r²SCAN", "program": "dft", "energy_above_hull_meV_per_atom": 1}, "notes_on_the_results": {"notes": ["By their coarse meshes of k-points, the list's energies can be several meV off.", "The lowest orders that were compared lie within 1 meV per magnetic atom of each other, so in this method the crystal would order only below about 10 K, if at all, unless other pairs of spins couple more strongly.", "Its Eu has a moment of about 6 μB, which marks it as trivalent, or nearly so. The real trivalent ion has no moment in its ground state, since its orbital moment, which is left out here, cancels its spin. r²SCAN also puts its one empty majority-spin 4f level at or just above the Fermi level, which closes any real gap or makes it far too narrow.", "The magnetic order is undecided, since the lowest states are too close to rank with confidence. One of them has opposed spins and no net moment, and the values are for another.", "No state is clearly lower than this one, of those found from six collinear starts. The list's distances and energies, per Eu, are from rougher runs with fewer k-points, on the structure relaxed from parallel spins. With the full k-points, and relaxed only where that promised a gain, the best other state lies 0.1 meV per Eu lower. That is so slight that parallel spins are shown by convention. The gap depends on the order: in r²SCAN and on the same k-points, another state, with opposed spins and no net moment, has a gap that is 0.06 eV wider. The list leaves out further states, from +0.1 up."]}}